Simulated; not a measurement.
{"formula": "RuPS", "space_group": "P2_1/c", "property": "point defect", "of": {"defect": "F on S's site"}, "method": {"name": "HSE06 supercell at one k-point, with the atoms held where r²SCAN left them after a search in PBEsol, and corrected for its size", "program": "VASP 6.6.1, with our DFT code for the band gap and the permittivities, and pydefect 0.10.1 for the correction"}, "notes": ["Charges from +1 to −1 were calculated, in a supercell of 72 atoms whose images lie 11.0 Å apart. There, at one mean-value k-point, away from Γ, VASP relaxed eleven defect structures with PBEsol, and then, with r²SCAN, the best at each charge that the defect held. A relaxation stops, often at its first step in the second functional, once it is predicted to gain under 4 meV more in the first or 8 meV in the second, and that gain is counted. One that runs out of steps may have up to 50 meV left. The size correction (after Kumagai and Oba) uses a static permittivity of 22 to 25 by axis.", "Only the nearest neighbours are listed, so longer bonds may be left out."], "caution": "The crystal's structure or ground state is in some doubt; see the notes after the results.", "values": {"host_band_gap_eV": 1.24, "stable_charges": [1, 0, -1], "transition_levels": [{"charges": "+1/0", "above_valence_band_eV": 0.39, "below_conduction_band_eV": 0.85}, {"charges": "0/-1", "above_valence_band_eV": 0.63, "below_conduction_band_eV": 0.6}]}, "structure": {"cell": {"a": 5.747, "b": 5.772, "c": 5.812, "beta": 110.7}, "sites": [["Ru", "4e", 0.226, 0.0023, 0.2073], ["P", "4e", 0.3489, 0.1216, 0.6278], ["S", "4e", 0.1646, 0.6211, 0.309]], "relaxed_in": "r²SCAN", "starting_structure": "a calculated one from the Materials Project"}, "ground_state": {"method": "r²SCAN", "program": "our DFT code", "energy_above_hull_meV_per_atom": 92, "magnetic_order": "none"}, "notes_on_the_results": {"notes": ["VASP then ran HSE06 on three of the defect's structures and on the perfect cell, with the atoms held. Those are the states that were stable in r²SCAN or might become so, and the hybrid hasn't tested any other charge. The valence-band top is the perfect cell's highest level, moved by r²SCAN's step from its k-point to the true top, and the gap of 1.2 eV is HSE06's by our DFT code.", "As the Fermi level rises through the gap, the defect's charge goes from +1 to 0, then −1. (+1/0) lies 0.39 eV above the valence-band top and 0.85 eV below the conduction-band bottom. (0/−1) lies 0.63 eV above the valence-band top and 0.60 eV below the conduction-band bottom.", "Counting from the valence-band top, the study from r²SCAN's energies, in the same gap, has (+1/0) at 0.61 eV; (0/−1) at 0.94 eV.", "At a charge of +1, it has 3 Ru at 2.22 to 2.39 Å and 1 P at 2.55 Å, where S had 1 P at 2.23 Å and 3 Ru at 2.33 Å. At a charge of 0, with one unpaired electron and 75% of the atoms' spin on two Ru, it has 3 Ru at 2.35 Å and 1 P at 2.48 Å, where S had 1 P at 2.23 Å and 3 Ru at 2.33 Å. At a charge of −1, it has 1 P at 1.83 Å and 1 Ru at 2.46 Å, where S had 1 P at 2.23 Å and 3 Ru at 2.33 Å (of which 2 Ru are now 2.69 to 2.72 Å away), and lies 0.4 Å off the site.", "The remaining notes are on the crystal's structure and ground state.", "The crystal lies 92 meV per atom above another structure of this formula, one from our own calculations in space group P2_1/c too but with its atoms arranged differently.", "At its size, the gap in r²SCAN is typically 20 to 40% too narrow, by our tests, and can be under half the real one."], "on_the_method": {"known_error": "Twenty donors' levels were 0.13 eV from measured ones on average, but the eight deeper than 0.1 eV were 0.3 off and the worst 1.2."}}, "run_times": {"this_property": ["Our DFT code, r²SCAN single point (12 atoms, 48 k-points): 8 s on 4 vCPUs (AMD EPYC).", "Our DFT code, HSE06 single point with band energies (12 atoms, 90 k-points, bands at 5 k-points): 2.1 min on 16 vCPUs (AMD EPYC).", "Our DFT code, r²SCAN single point with band energies (12 atoms, 96 k-points, bands at 4 k-points): 9 s on 4 vCPUs (AMD EPYC).", "Our DFT code, r²SCAN DFPT Γ-point phonons, permittivity and Born charges with their ground state (12 atoms, 150 k-points, further k-points of its own for the field's response): 54 s on 16 vCPUs (AMD EPYC).", "pydefect, finite-size charge corrections, 12 runs: 2 to 3 s each on 4 vCPUs (Intel Xeon), summing to 25 s.", "Its runs, timed or not, include those on the perfect crystal, and the semilocal search for the defect's structures."]}}